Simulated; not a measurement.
{"step": "cyclo[C(CH2CH3)(SiI2)CHCHCHCH]* → cyclo[C(CH2CH3)(SiI)CHCHCHCH]* + I*", "face": "CoSi₂(110)", "about": "Part of a network of reactions for the thermal atomic layer deposition of CoSi2 on itself. The slab was cut from the crystal at rev-vdW-DF2's lattice (a = 5.349 Å), and is 7.6 Å thick, with its lowest 60% of atoms held and Co and Si outermost. In rev-vdW-DF2 its surface energy is 16% above that of the lowest face that was tried, (111), at chemical potentials midway between those of the film's equilibria with its two neighbouring solids. In rev-vdW-DF2's tests of this slab with Cl, CO and an adatom, a finer k-mesh than the energies' moved an energy of adsorption by up to 0.03 eV (1.8%), a wider cell (where the site was the same) by 0.02 eV (1.3%), and more held layers by 0.03 eV (1.8%), where the percentages are of those energies' mean size.", "method": "Plane-wave PAW DFT in our DFT code. rev-vdW-DF2 made the structures and vibrations, from starts that learned potentials proposed, and r²SCAN+rVV10, optB88-vdW and RPBE are single points on those structures. optB88-vdW is close kin to rev-vdW-DF2, so their agreement shows little, and RPBE has no dispersion, so it binds large fragments too weakly. A star marks what is adsorbed. Each fragment is alone in its cell on a clean face, where a film that grows is crowded and rough. Energies are electronic, with no zero-point energy unless they say so. The slab is Co40Si80, with its lowest 72 atoms held, in a cell of 1.62 nm² by 27.5 Å, with a dipole correction. Its k-mesh is 2×2 shifted for structures and 2×2 shifted for energies, which are extrapolated from a Gaussian smearing of 0.2 eV. Each energy had a search for lower electronic states. rev-vdW-DF2's also tested for a magnet, and the other methods have spin only where it found one. Wavenumbers are with the slab held still, so by the reduced mass the stretch of a bond to one of its atoms is too low, by up to about half where that atom is much the lighter. Reactants and products are each at their lowest found, and apart, from runs that aren't among those timed here. Atoms count as bonded within 1.22 times the sum of their covalent radii plus 0.1 Å, and hollows of different stacking aren't told apart.", "search": "The learned potential PET-MAD began 18 scans and 40 guesses with the bonds half made, and refined the lowest, which it also tried at 24 other places. Another learned potential climbed from 32 copies of the lowest tops. DFT tried 4 of the lowest paths, and a lower one may exist. Moves between sites and conformers are taken to be faster than the step. One calculator jumped between all these structures, which is the likely cause of any warning on its trajectory's energy.", "known_errors": ["Against 15 barriers of small molecules on Ru, Rh, Ir and NiAl, derived from measurements (three are those of functionals that match molecular beams, one of them RPBE), the mean absolute error was 0.41 eV (46% of the mean size) in rev-vdW-DF2, 0.50 (55%) in r²SCAN+rVV10, 0.35 (39%) in optB88-vdW and 0.16 (18%) in RPBE. On average rev-vdW-DF2 put the 7 from the gas 0.56 eV (77%) too low, the 5 splittings on the surface 0.29 eV (31%) too low and the 3 recombinations 0.28 eV (22%) too high. In rev-vdW-DF2, 29 differences between them of over 0.2 eV (0.87 on average) were 58% off, and 86% had the right sign. So rev-vdW-DF2 missed our pass mark (0.2 eV and 25%, with differences under 50% off and 85% right in sign). RPBE met it. Trends between faces are barely tested. No measured case had a halogen, a precursor or a large ligand, or was on Mo or a silicide.", "A random 162 steps were searched again on PET-MAD alone, about three times as hard and from another seed. In rev-vdW-DF2 its top was over 0.1 eV lower (about 14% of a typical barrier) in 24, and that much higher in 11. Only 10 of the lower ones were converged saddles that lead to the products, and those were at most 0.5 eV lower.", "As a test of the program alone, VASP made r²SCAN+rVV10 single points on the same structures for 1099 steps of smaller fragments without spin. Its barriers differed from our DFT code's by a mean 0.004 eV (0.6% of their mean size), and by at most 0.03."], "outcome": "The top is a saddle that was converged on DFT's forces, with a negative curvature along its mode. DFT relaxations from its two sides gave the structures before and after it. Those could stop at 0.05 eV/Å, so either may be a shelf and no true minimum.", "top_above_the_reactants_eV": {"rev-vdW-DF2": 0.08, "r²SCAN+rVV10": 0.15, "optB88-vdW": -0.08, "RPBE": -0.09, "range": "0.24 eV, of values near zero (0.23 eV without RPBE)"}, "reaction_energy_eV": {"rev-vdW-DF2": -0.26, "r²SCAN+rVV10": -0.25, "optB88-vdW": -0.37, "RPBE": -0.42, "range": "0.17 eV, 52% of their mean size (0.12 eV without RPBE)", "signs": "agree"}, "rates": {"about": "By transition-state theory, at kT/h over the highest in free energy of the top and the two sides, with no tunnelling, diffusion or count of equivalent paths. Where two fragments meet, a constant is per site, and is to be multiplied by both coverages. The adsorbate's atoms vibrate harmonically on a rigid slab, with imaginary modes and those under 50 cm⁻¹ raised to that, which understates the entropy of what is loosely bound.", "°C": [200, 300, 400], "forward": {"rev-vdW-DF2_zero_point_change_to_the_top_eV": -0.01, "rev-vdW-DF2_prefactor_over_the_top_at_300_°C_per_s": "4.9e+12", "log10_rate_constant_per_s": {"rev-vdW-DF2": [11.9, 12.1, 12.2], "r²SCAN+rVV10": [11.1, 11.4, 11.6], "optB88-vdW": [13.0, 13.1, 13.1], "RPBE": [13.0, 13.1, 13.1], "range": [1.9, 1.7, 1.5], "range_without_RPBE": [1.9, 1.7, 1.5]}}, "backward": {"rev-vdW-DF2_zero_point_change_to_the_top_eV": 0.01, "rev-vdW-DF2_prefactor_over_the_top_at_300_°C_per_s": "9.6e+11", "log10_rate_constant_per_s": {"rev-vdW-DF2": [8.2, 8.8, 9.3], "r²SCAN+rVV10": [7.5, 8.3, 8.8], "optB88-vdW": [8.1, 8.9, 9.5], "RPBE": [7.6, 8.5, 9.1], "range": [0.7, 0.6, 0.7], "range_without_RPBE": [0.7, 0.6, 0.7]}}}, "in_rev-vdW-DF2": {"apart": {"cyclo[C(CH2CH3)(SiI2)CHCHCHCH]*": "Si to 1 Co; I to 1 Si; C to 1 Si (×2); C to 1 Co (×2)", "cyclo[C(CH2CH3)(SiI)CHCHCHCH]*": "Si to 1 Co and 1 Si; I to 1 Co; C to 1 Si (×2)", "I*": "I to 1 Co and 1 Si"}, "along_the_path": {"before": {"eV_against_the_top_on_the_structures_mesh": -0.05, "parting_Si9–I10_Å": 2.75, "bonded": "Si to 1 Co; I to 1 Si; C to 1 Si (×2)"}, "top": {"eV_against_the_top_on_the_structures_mesh": 0.0, "parting_Si9–I10_Å": 2.91, "bonded": "Si to 1 Co; I to 1 Si; C to 1 Si (×2)"}, "after": {"eV_against_the_top_on_the_structures_mesh": -0.33, "parting_Si9–I10_Å": 4.67, "bonded": "Si to 1 Co and 1 Si; I to 1 Co and 1 Si; C to 1 Si (×2)"}}, "at_the_top": {"bonds_to_the_slab_Å": {"Si9–Co(s)": [2.17], "I10–Si(s)": [2.75], "C12–Si(s)": [1.98], "C14–Si(s)": [1.94]}, "own_bonds_Å": {"C1–C5": 1.53, "C5–C8": 1.55, "C8–Si9": 1.93, "Si9–I10": 2.91, "Si9–I11": 2.5, "C8–C12": 1.56, "C12–C14": 1.54, "C14–C16": 1.5, "C8–C18": 1.51, "C16–C18": 1.34}, "bader_charge_e": -1.13, "bader_charges_e": {"C1": 0.03, "C5": 0.05, "C8": -0.59, "Si9": 1.36, "I10": -0.34, "I11": -0.48, "C12": -0.56, "C14": -0.58, "C16": -0.06, "C18": -0.06}, "work_function_eV": {"clean": 5.1, "with_it": 4.71}, "d_band_centre_of_the_bonded_atoms_when_clean_eV": -1.15, "largest_move_of_a_slab_atom_Å": 0.34, "wavenumbers_cm-1": "23i 30 39 47 71 82 94 107 117 128 156 200 232 245 266 339 365 402 422 456 580 628 723 751 772 789 853 895 914 922 963 985 1018 1031 1062 1074 1105 1122 1171 1205 1273 1295 1312 1359 1422 1447 1454 1555 2883 2931 2945 2965 2969 3008 3016 3041 3084", "structure_Å": "C1 0.00 0.00 4.93; H2 0.01 -0.41 5.95; H3 -0.38 1.03 4.98; H4 -0.71 -0.60 4.34; C5 1.41 -0.06 4.34; H6 1.74 -1.11 4.30; H7 2.11 0.47 5.00; C8 1.53 0.56 2.92; Si9 3.28 0.42 2.12; I10 3.43 -2.46 2.45; I11 5.00 1.15 3.78; C12 0.51 0.02 1.88; H13 0.13 -0.98 2.16; C14 -0.61 1.07 1.79; H15 -1.53 0.78 2.35; C16 0.01 2.30 2.39; H17 -0.50 3.26 2.43; C18 1.20 2.04 2.96; H19 1.82 2.76 3.50; Co(s) 3.46 0.67 -0.04; Si(s) 3.34 -1.58 -0.16; Si(s) 1.26 -0.18 0.05; Si(s) -1.20 1.38 -0.03"}}, "notes": ["Whatever has over nine atoms other than H is in a wider cell than the rest. Each energy is taken against its own cell's clean slab.", "In optB88-vdW, RPBE the top lies below the reactants or the products, so the barrier is only the rise to the higher of those."], "run_times": ["a search for a fragment's poses with the learned potential PET-MAD (139 atoms): 1,885 s on 16 vCPUs (Intel Xeon).", "a search for a step's saddles with the learned potential PET-MAD (139 atoms): 1,448 s on 16 vCPUs (Intel Xeon).", "rev-vdW-DF2 search for a saddle and its ends in our DFT code, with the learned potential PET-MAD choosing the steps, 2 runs (139 atoms): 761 to 2,026 s each on 16 vCPUs (AMD EPYC, Intel Xeon).", "rev-vdW-DF2 relaxation of a slab in our DFT code (120 atoms): 55 s on 16 vCPUs (AMD EPYC).", "rev-vdW-DF2 single point on a slab in our DFT code, with a search for lower electronic states, 3 runs (120 to 139 atoms): 70 to 698 s each on 16 vCPUs (AMD EPYC, Intel Xeon).", "r²SCAN+rVV10 single point on a slab in our DFT code, with a search for lower electronic states, 2 runs (120 to 139 atoms): 239 to 284 s each on 16 vCPUs (AMD EPYC).", "optB88-vdW single point on a slab in our DFT code, with a search for lower electronic states, 2 runs (120 to 139 atoms): 33 to 198 s each on 16 vCPUs (AMD EPYC, Intel Xeon).", "RPBE single point on a slab in our DFT code, with a search for lower electronic states, 2 runs (120 to 139 atoms): 37 to 49 s each on 16 vCPUs (AMD EPYC).", "searches for saddles and their ends with a learned potential, and not DFT (139 atoms): 11 s on one shared H100.", "rev-vdW-DF2 force constants of an adsorbate by finite differences in our DFT code, 4 runs (139 atoms): 742 to 910 s each on 16 vCPUs (AMD EPYC)."]}